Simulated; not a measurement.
{"formula": "Hf4Co7Ge6", "space_group": "Im-3m", "property": "Raman spectrum", "method": {"name": "harmonic modes at Γ, from force constants by displacements in r²SCAN", "program": "The DFT code, with our own scripts for the modes and their symmetries", "known_error": "In our tests on 8 metals, half of 23 measured Raman lines were met within 2.1%, but three were 13 to 15% off."}, "notes": ["Only a few kinds of bond are examined in naming a mode's motion, so it may also stretch others.", "The lines' areas aren't calculated.", "The magnetic order has less symmetry than the atoms, and the modes are averaged over its domains, so any splitting that it causes is left out.", "Scattering by magnons is left out.", "The k-points can move a metal's low modes far: in our tests a denser mesh raised one by half in one metal, and made a large imaginary one real in another.", "The values leave out spin–orbit coupling.", "The remaining notes are on the crystal's structure and ground state.", "r²SCAN can give a metal moments that are too large, or that the real one lacks, and can choose the wrong order."], "caution": "Some of these results are doubtful; see the notes after them.", "values": {"lines_allowed_by_symmetry": 5, "strongest_line_cm-1": null, "strongest_line_percent_of_area": null, "strongest_line_efficiency_1e-9_per_cm_per_sr": null, "total_efficiency_1e-9_per_cm_per_sr": null, "lines": [{"frequency_cm-1": 179, "symmetry": "Eg", "kinetic_energy_and_motion": "Ge 79%, Co 21%"}, {"frequency_cm-1": 190, "symmetry": "T2g", "kinetic_energy_and_motion": "Co 50%, Ge 50%"}, {"frequency_cm-1": 231, "symmetry": "A1g", "kinetic_energy_and_motion": "Ge 100%; stretches Co–Ge"}, {"frequency_cm-1": 259, "symmetry": "T2g", "kinetic_energy_and_motion": "Ge 50%, Co 50%; stretches Co–Ge"}, {"frequency_cm-1": 306, "symmetry": "Eg", "kinetic_energy_and_motion": "Co 79%, Ge 21%; stretches Co–Ge"}], "optical_modes_by_where_symmetry_allows_them": {"Raman": "A1g + 2Eg + 2T2g", "infrared": "6T1u", "neither Raman nor infrared": "A2g + A2u + Eu + 2T1g + 3T2u"}}, "structure": {"cell": {"a": 7.8}, "sites": [["Hf", "8c", 0.25, 0.25, 0.25], ["Co", "2a", 0, 0, 0], ["Co", "12d", 0.25, 0, 0.5], ["Ge", "12e", 0.3164, 0, 0]], "relaxed_in": "r²SCAN", "starting_structure": "a calculated one from the Materials Project"}, "ground_state": {"method": "r²SCAN", "program": "dft", "energy_above_hull_meV_per_atom": 0, "magnetic_order": "ferrimagnetic"}, "notes_on_the_results": {"notes": ["In r²SCAN the crystal has no gap, so any laser would be in resonance.", "A separate calculation of its harmonic spectrum, by frozen waves, found no imaginary mode at its own wavevectors.", "The remaining notes are on the crystal's structure and ground state.", "In its magnetic order, a distortion strains the crystal by up to 0.2% and shifts atoms by up to 0.02 Å, which is averaged out in the structure that is given."]}, "run_times": {"this_property": ["r²SCAN finite-difference Γ-point phonons with their ground state (17 atoms, 8×8×8 k-mesh, spin-polarised): 2.0 h on 16 vCPUs (AMD EPYC)."]}}